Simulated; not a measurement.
{"formula": "Rb2HfS3", "space_group": "Cmcm", "property": "spin–orbit splittings at the band edges", "method": {"name": "r²SCAN with spin–orbit coupling", "program": "dft", "known_error": "In our tests on 11 semiconductors with no atom heavier than tellurium, r²SCAN's split-off energies were typically 5% under the measured ones (in Carrier and Wei, arXiv:cond-mat/0403409), while its gaps are usually too narrow, and its spin splittings have had only one test against measurement (Sakano et al., arXiv:1205.3005)."}, "notes": ["The bands, and so the gap, were made self-consistent with spin–orbit coupling, with no atom moved.", "The crystal has an inversion, which with time reversal keeps every level twofold, so no band's spins are split.", "Coordinates of k are in the reciprocal axes of the conventional cell.", "The remaining notes are on the crystal's structure and ground state.", "The gap in r²SCAN+rVV10 is typically 20 to 30% too narrow, by our tests."], "values": {"r²SCAN_gap_without_the_coupling_eV": 2.26, "r²SCAN_gap_with_the_coupling_eV": 2.26, "valence_top_at": "zone-boundary point k = (1, 0, 0)", "conduction_bottom_at": "zone-boundary point k = (1, 0, 0)", "valence_spin_splitting_meV": 0, "valence_spin_splitting_coefficient_α_eV_Å": 0, "conduction_spin_splitting_meV": 0, "conduction_spin_splitting_coefficient_α_eV_Å": 0}, "structure": {"cell": {"a": 12.133, "b": 8.772, "c": 6.77}, "sites": [["Rb", "8g", 0.1564, 0.1626, 0.25], ["Hf", "4c", 0, 0.5841, 0.25], ["S", "4c", 0, 0.8501, 0.25], ["S", "8e", 0.3602, 0, 0]], "relaxed_in": "r²SCAN+rVV10", "starting_structure": "a calculated one from the Alexandria database"}, "ground_state": {"method": "r²SCAN+rVV10", "program": "dft", "energy_above_hull_meV_per_atom": 0, "magnetic_order": "none"}, "notes_on_the_results": {"notes": ["Without the coupling, neither edge is a threefold level that lies clear of the other bands, so no split-off energy is given.", "The remaining notes are on the crystal's structure and ground state.", "The crystal's relaxation began in space group C2/c with 12 atoms in the primitive cell, and ended within 0.03 Å of the higher symmetry of space group Cmcm."]}, "run_times": {"this_property": ["r²SCAN single point, 2 runs (12 atoms): 10 s (30 k-points) and 24 s (120 k-points) on 4 vCPUs (Intel Xeon).", "r²SCAN single point with band energies (12 atoms, 30 k-points, bands at 75 k-points): 31 s on 16 vCPUs (Intel Xeon).", "r²SCAN single point with band energies (12 atoms, 30 k-points, bands at 5 k-points): 16 s on 4 vCPUs (Intel Xeon).", "r²SCAN+SOC single point with band energies (12 atoms, 30 k-points, with a search for the band edges over many further k-points): 13 s on 16 vCPUs (AMD EPYC).", "Together these used 15 vCPU-minutes."]}}